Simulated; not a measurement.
{"formula": "TlSc3(BO3)4", "space_group": "R32", "property": "lattice thermal conductivity", "of": {"temperature_K": 300}, "method": {"name": "the phonons' Boltzmann equation with three-phonon, four-phonon and isotope scattering, and wave-like tunnelling between branches, on forces from r²SCAN", "program": "The DFT code, phono3py 4.13 and FourPhonon 1.3, with our own scripts for the force constants", "known_error": "In our test of r²SCAN near 300 K on 44 crystals that are bonded in three dimensions, it lay typically 13% above single crystals' measured values and 50% above polycrystals', and one in ten was off by a factor of 2."}, "notes": ["The crystal is taken as perfectly ordered, and any mixing of its elements on one kind of site, as in a solid solution, would usually lower the conductivity, and greatly if their masses differ widely.", "The conductivity is a mean over directions, for the perfect lattice as it is at 0 K, whether or not that survives to this temperature.", "The force constants were fitted to the forces in 70 randomly displaced supercells, with Born charges found by perturbation theory with r²SCAN.", "The strongest bonds set the cubic forces' share, which says little of a loosely held atom.", "The carriers' medians are weighted by the heat that each mode carries, and that of the free path needn't be the product of the other two. These medians follow whichever modes still carry the heat, so more scattering can raise them.", "Branches are counted from the lowest at each wavevector.", "The phonons' mesh has 375 wavevectors, and a listed mode's share of the heat is that of all its equivalent wavevectors together. The modes nearest Γ also stand for the longer waves that the mesh misses, so their shares, and those of the lowest frequencies, depend on the mesh.", "Tunnelling between branches is in the conductivity, and is left out of the shares of the heat and of the medians.", "An element's sites are numbered in the order in which the structure lists them.", "Wavevectors q are in the reciprocal axes of the conventional cell.", "The vibrations are calculated without spin–orbit coupling, which can shift them with such heavy atoms.", "The remaining notes are on the crystal's structure and ground state.", "The gap in r²SCAN is typically 20 to 30% too narrow, by our tests."], "structure": {"cell": {"a": 9.768, "c": 7.836}, "sites": [["Tl", "3a", 0, 0, 0], ["Sc", "9d", 0.546, 0, 0], ["B", "3b", 0, 0, 0.5], ["B", "9e", 0.4571, 0, 0.5], ["O", "9e", 0.5962, 0, 0.5], ["O", "9e", 0.8597, 0, 0.5], ["O", "18f", 0.0162, 0.2069, 0.1745]], "relaxed_in": "r²SCAN", "starting_structure": "a calculated one from the Alexandria database"}, "values": {"conductivity_W_per_m_K": 3.2, "conductivity_by_axis_W_per_m_K": {"a": 3.0, "b": 3.0, "c": 3.6}, "isotopically_pure_conductivity_W_per_m_K": 3.2, "conductivity_in_100_nm_grains_W_per_m_K": 2.7, "conductivity_by_axis_within_one_100_nm_grain_W_per_m_K": {"a": 2.5, "b": 2.5, "c": 3.0}, "frequency_below_which_heat_is_carried_in_100_nm_grains_cm-1": {"50%": 120, "90%": 305}, "percent_of_heat_by_the_lowest_three_branches_in_100_nm_grains": 38, "lattice_thermal_diffusivity_mm2_per_s": 1.3, "isochoric_heat_capacity_MJ_per_m3_K": 2.46, "heat_carriers": {"median_free_path_nm": 8.3, "median_speed_km_per_s": 2.9, "median_lifetime_ps": 2.9, "percent_of_heat_capacity_that_carries_half_the_heat": 1.6}, "frequency_below_which_heat_is_carried_cm-1": {"50%": 91, "90%": 285}, "percent_of_heat_by_frequency_cm-1": {"0 to 50": 31, "50 to 100": 22, "100 to 150": 16, "150 to 200": 9, "200 to 250": 7, "250 to 300": 6, "300 to 350": 4, "over 350": 5}, "percent_of_heat_by_branch": {"1": 20, "2": 20, "3": 9, "4": 7, "5": 7, "6": 5, "7 to 60": 32}, "modes_that_carry_the_most_heat": [{"branch": 2, "at": "q = (1/5, 0, 0)", "equivalent_wavevectors": 6, "frequency_cm-1": 35, "speed_km_per_s": 4.1, "lifetime_ps": 27, "percent_of_heat": 9.1}, {"branch": 1, "at": "q = (1/5, 0, 0)", "equivalent_wavevectors": 6, "frequency_cm-1": 23, "speed_km_per_s": 3.0, "lifetime_ps": 26, "percent_of_heat": 4.7}, {"branch": 1, "at": "q = (1/5, 0, 1/5)", "equivalent_wavevectors": 6, "frequency_cm-1": 35, "speed_km_per_s": 3.1, "lifetime_ps": 25, "percent_of_heat": 4.4}, {"branch": 2, "at": "q = (1/5, 0, 1/5)", "equivalent_wavevectors": 6, "frequency_cm-1": 42, "speed_km_per_s": 3.0, "lifetime_ps": 20, "percent_of_heat": 3.5}, {"branch": 3, "at": "q = (0, 0, 1/5)", "equivalent_wavevectors": 2, "frequency_cm-1": 51, "speed_km_per_s": 4.9, "lifetime_ps": 14, "percent_of_heat": 2.7}, {"branch": 1, "at": "q = (0, 1/5, 1/5)", "equivalent_wavevectors": 6, "frequency_cm-1": 42, "speed_km_per_s": 3.0, "lifetime_ps": 15, "percent_of_heat": 2.5}, {"branch": 3, "at": "q = (1/5, 0, 0)", "equivalent_wavevectors": 6, "frequency_cm-1": 57, "speed_km_per_s": 4.9, "lifetime_ps": 5.3, "percent_of_heat": 2.5}, {"branch": 2, "at": "q = (0, 0, 1/5)", "equivalent_wavevectors": 2, "frequency_cm-1": 28, "speed_km_per_s": 3.1, "lifetime_ps": 32, "percent_of_heat": 2.5}], "heat_capacity_weighted_anharmonic_linewidth_percent_of_frequency": 2.6, "cubic_forces_at_classical_thermal_displacements_percent_of_harmonic": 13, "four_phonon_percent_of_heat_carrying_phonons_scattering": 10, "tunnelling_percent_of_conductivity": 20}, "ground_state": {"method": "r²SCAN", "program": "dft", "energy_above_hull_meV_per_atom": 21, "magnetic_order": "none"}, "notes_on_the_results": {"notes": ["The conductivity would be 10% higher without four-phonon scattering, and 1% higher in the relaxation-time approximation.", "Our own correction for the longest sound waves, which phono3py's mesh samples poorly, gives 11% of the conductivity.", "The grains' walls are taken to scatter every phonon. The conductivity in grains includes 0.64 W/(m K) of tunnelling, which was calculated again with the walls' scattering added to the modes' widths. The values by axis within one grain include tunnelling.", "Tunnelling isn't calculated again for the mean values without four-phonon scattering and with one isotope of each element, but is held at 0.63 W/(m K).", "By the fitted force constants, the lowest optical mode at Γ is 75 cm⁻¹, with 49% of its kinetic energy on Tl, 26% on O (10% on O2) and 21% on Sc; and the lowest mode of the waves that double the cell, at q = (1/2, 0, 1/2), is 61 cm⁻¹, moving the atoms mostly perpendicular to c, with 82% of its kinetic energy on Tl and 13% on O (11% on O3). A mode can be low because its atoms are heavy, so these shares needn't show which atom is held most loosely.", "A separate calculation of its harmonic spectrum, by frozen waves, found no imaginary mode at its own wavevectors."]}, "run_times": {"this_property": ["Drawing of randomly displaced supercells: 3 s on 4 vCPUs (AMD EPYC).", "r²SCAN single point, 74 runs: from 8 s (60 atoms, 12 k-points) to 39 s (100 atoms, 9 k-points) on 16 vCPUs (Intel Xeon), summing to 25 min.", "r²SCAN DFPT permittivity and Born charges with their ground state (20 atoms, 80 k-points, further k-points of its own for the field's response): 29 s on 16 vCPUs (Intel Xeon).", "phono3py and FourPhonon, phonon Boltzmann transport with three-phonon scattering and randomly sampled four-phonon processes, after a fit of force constants to given forces (20 atoms, 375 three-phonon q-points): 5.0 min on 16 vCPUs (AMD EPYC).", "Together these used 8.2 vCPU-hours."]}}